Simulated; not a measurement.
{"formula": "Ba2CaPt4In3", "space_group": "P-4m2", "property": "plasma frequency and Fermi velocity", "method": {"name": "r²SCAN", "program": "The DFT code and BoltzTraP2 26.3.1", "known_error": "In our tests on 28 metals, its plasma frequencies missed the measured ones by 13% in the median and were mostly too high, most of all in the magnets Fe and FeSn, at 1.7 and 2.6 times the measured."}, "notes": ["BoltzTraP2 interpolated the bands from 216 irreducible k-points. The sums over the Fermi surface are at 300 K, without spin–orbit coupling. The plasma frequency is Drude's, unscreened. All electrons are taken to have one mean free path λ, which isn't calculated. Correlations that make electrons heavier are left out."], "values": {"plasma_frequency_eV": 3.74, "rms_fermi_velocity_1e5_m_per_s": 4.86, "resistivity_times_mean_free_path_1e-16_ohm_m2": 18.7, "lowest_plasma_frequency_eV": 3.21, "highest_plasma_frequency_eV": 3.97, "resistivity_times_mean_free_path_along_best_axis_1e-16_ohm_m2": 16.6, "resistivity_times_mean_free_path_along_worst_axis_1e-16_ohm_m2": 25.4}, "structure": {"cell": {"a": 4.765, "c": 11.16}, "sites": [["Ba", "2g", 0, 0.5, 0.2708], ["Ca", "1a", 0, 0, 0], ["Pt", "1c", 0.5, 0.5, 0.5], ["Pt", "1d", 0, 0, 0.5], ["Pt", "2g", 0, 0.5, 0.8587], ["In", "1b", 0.5, 0.5, 0], ["In", "2g", 0, 0.5, 0.6141]], "relaxed_in": "r²SCAN", "starting_structure": "a calculated one from the Alexandria database"}, "ground_state": {"method": "r²SCAN", "program": "dft", "energy_above_hull_meV_per_atom": 62, "magnetic_order": "none"}, "notes_on_the_results": {"notes": ["The plasma frequency is 3.97 eV in the ab plane and 3.21 along c, with a root mean square of 3.74. On their own k-mesh, these sums have 0.57 states per eV and atom at the Fermi level.", "The resistivity times λ is 16.6 × 10⁻¹⁶ Ω m² in the ab plane and 25.4 along c, with a harmonic mean of 18.7."]}, "run_times": {"this_property": ["r²SCAN single point with band energies (10 atoms, 192 k-points, bands at 40 k-points): 28 s on 4 vCPUs (AMD EPYC).", "r²SCAN single point with band energies, 4 runs (10 atoms, 192 k-points): from 14 s (bands at 92 k-points) to 40 s (bands at 320 k-points) on 16 vCPUs (AMD EPYC), summing to 1.8 min.", "BoltzTraP2, band interpolation and Boltzmann transport, 3 runs (10 atoms, 9 bands): from 4 s (40 irreducible k-points) to 5 s (216 irreducible k-points) on 4 vCPUs (Intel Xeon), summing to 14 s.", "Together these used 32 vCPU-minutes."]}}